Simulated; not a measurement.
{"material": "amorphous Ti₀.₉Zr₀.₁O₁.₇₁N₀.₁₉ on SiGe", "family": "amorphous insulators on silicon, germanium and other cubic channels", "design": {"channel": "SiGe", "host": "Ti", "guest": "Zr", "share": 0.1, "nitrogen": 0.1}, "what": "one cell of amorphous Ti₀.₉Zr₀.₁O₁.₇₁N₀.₁₉", "formula": "Ti32Zr4N6O63", "method": "Quenched from the melt with the learned potential PET-MAD, which also gave the vibrations, and relaxed with its cell in r²SCAN (our DFT code). The gap with vibrations is from one snapshot, so its difference from the gap at rest is noisy. A gap is at Γ. It passes over one filled level for every 20 anions, and up to as many empty ones that are spread over fewer than ten atoms. The number of empty levels that are passed over is 1 in r²SCAN, 1 in HSE06, and in dielectric-dependent PBE0 1 at rest and 0 in the snapshot. So those four gaps may not all end on the same level. With no empty level passed over in each, and the same filled ones, the gaps would be 2.84, 3.87, 4.15 and 3.96 eV. Our DFT code is version 0.2.0, and VASP is version 6.6.1, in our patched build r10. PET-MAD gives forces in two ways, as the gradient of its energy and by a quicker direct prediction, which needn't agree with it. This cell was quenched with the gradient, and the glasses in the method's own check against measurements with the direct forces. The optical permittivity is from r²SCAN in VASP.", "check_against_measurements": {"summary": "This method failed its check, against internal photoemission from one group on 12 channels and photoemission from seven groups on silicon. Between channels, a change in the insulator's conduction edge over the channel's valence edge was 0.68 eV off (root mean square), where 0.5 was allowed and predicting no change gives 0.70. A change of insulator was 0.69 eV off for electrons, against 0.64, and 0.87 for holes, against 0.92. Without silica, both were about twice as far off as predicting no change. Against internal photoemission, the conduction edges of insulators other than silica lay 0.5 eV too low on silicon, on average, and 0.5 eV too high on germanium. Barriers for holes were 0.7 eV too high on average, and Al₂O₃'s and HfO₂'s on silicon 0.9 to 2.3 eV too high. Nine of the alloy channels weren't compared, SiGe among them. The channel's gap, which the barrier for electrons subtracts, is unchecked, as are the density, the permittivity and the bonds.", "properties": {}}, "caveats": ["By our own rule, a cell is partly crystallised if its cations' strongest Bragg peak is over half a perfect crystal's. Glassy ones have 0.15 to 0.4 of it, and some lie between.", "The hybrid's gaps of these glasses can miss those of real films by about 2 eV either way. Silica's is 9.9 eV against a measured 8.9 (Afanas'ev and Stesmans, 2000)."], "quench_ps": 13.8, "partly_crystallised": false, "density_g_cm3": 3.698, "optical_permittivity_zz": 5.127, "gap_ev": {"r2scan": 3.039, "hse06": 4.098, "dielectric_dependent_pbe0": 4.375, "dielectric_dependent_pbe0_with_vibrations": 3.959}, "cations": {"Ti": {"anions_around": 5.438, "median_bond_angstrom": 1.933}, "Zr": {"anions_around": 6.5, "median_bond_angstrom": 2.145}}, "largest_force_left_ev_angstrom": 0.043, "structure_from_learned_potential": {"lattice_angstrom": [[11.025, 0.0, 0.0], [0.0, 11.025, 0.0], [0.0, 0.0, 11.025]], "sites_fractional": [["Ti", 0.0983, 0.8604, 0.7935], ["O", 0.7159, 0.3302, 0.6932], ["Ti", 0.7911, 0.3286, 0.3746], ["Zr", 0.9446, 0.57, 0.8559], ["Ti", 0.2463, 0.2416, 0.0845], ["O", 0.1002, 0.9169, 0.6321], ["O", 0.7491, 0.2627, 0.2308], ["Ti", 0.2648, 0.2592, 0.5973], ["Zr", 0.2259, 0.6421, 0.3748], ["O", 0.7216, 0.9188, 0.0498], ["Ti", 0.6344, 0.6773, 0.8546], ["O", 0.1036, 0.4465, 0.8278], ["N", 0.5493, 0.1413, 0.0604], ["O", 0.7644, 0.0976, 0.8597], ["O", 0.7134, 0.2723, 0.9777], ["O", 0.3081, 0.1625, 0.2326], ["O", 0.6195, 0.0869, 0.6877], ["Ti", 0.0133, 0.4099, 0.2098], ["O", 0.9658, 0.3314, 0.3527], ["N", 0.7599, 0.5742, 0.781], ["O", 0.1686, 0.369, 0.1571], ["Ti", 0.6983, 0.4012, 0.8408], ["O", 0.2587, 0.2513, 0.4299], ["Ti", 0.5107, 0.7376, 0.5747], ["Ti", 0.192, 0.0928, 0.3615], ["O", 0.6157, 0.598, 0.5393], ["Ti", 0.694, 0.5507, 0.2076], ["O", 0.1314, 0.9907, 0.2314], ["O", 0.0856, 0.5223, 0.3428], ["O", 0.7327, 0.2136, 0.4736], ["O", 0.5255, 0.7242, 0.7402], ["O", 0.1583, 0.5845, 0.5468], ["Zr", 0.3991, 0.4232, 0.8598], ["O", 0.317, 0.2863, 0.9466], ["Ti", 0.5944, 0.1481, 0.8966], ["O", 0.8426, 0.7243, 0.5828], ["O", 0.9584, 0.5272, 0.6649], ["Ti", 0.9179, 0.6863, 0.1126], ["Ti", 0.0231, 0.4672, 0.4943], ["O", 0.1378, 0.1302, 0.0424], ["O", 0.6499, 0.4527, 0.0901], ["O", 0.1118, 0.7827, 0.3835], ["Ti", 0.8876, 0.2222, 0.9742], ["Ti", 0.4021, 0.2986, 0.3296], ["O", 0.8537, 0.8773, 0.377], ["Ti", 0.7924, 0.5744, 0.6109], ["O", 0.1015, 0.6908, 0.8045], ["N", 0.0342, 0.0543, 0.425], ["Ti", 0.0127, 0.8961, 0.3279], ["O", 0.9202, 0.0459, 0.0273], ["O", 0.3442, 0.484, 0.3328], ["O", 0.3502, 0.5239, 0.0123], ["O", 0.346, 0.0136, 0.0671], ["Ti", 0.4625, 0.0626, 0.1823], ["Ti", 0.0092, 0.0606, 0.5863], ["O", 0.9814, 0.8347, 0.1628], ["O", 0.757, 0.7155, 0.1969], ["N", 0.8788, 0.387, 0.8701], ["O", 0.9226, 0.2144, 0.6375], ["O", 0.537, 0.2903, 0.8381], ["Ti", 0.5723, 0.9334, 0.7146], ["O", 0.0503, 0.6049, 0.0306], ["O", 0.4097, 0.8894, 0.641], ["O", 0.445, 0.3624, 0.172], ["Ti", 0.5162, 0.5283, 0.412], ["Ti", 0.3451, 0.9348, 0.9279], ["N", 0.6197, 0.8618, 0.5502], ["O", 0.5263, 0.1893, 0.2886], ["O", 0.316, 0.396, 0.6889], ["O", 0.8472, 0.6961, 0.9665], ["O", 0.3975, 0.6652, 0.4686], ["Ti", 0.6118, 0.2841, 0.1395], ["O", 0.3021, 0.5853, 0.8035], ["Ti", 0.0699, 0.9828, 0.0721], ["Ti", 0.2866, 0.9996, 0.6269], ["O", 0.2682, 0.6547, 0.1863], ["Ti", 0.1875, 0.5214, 0.7023], ["N", 0.5328, 0.6101, 0.251], ["Ti", 0.9951, 0.3211, 0.7588], ["O", 0.5291, 0.9152, 0.2157], ["O", 0.6741, 0.4559, 0.3455], ["O", 0.1061, 0.3656, 0.601], ["Ti", 0.3965, 0.5385, 0.1778], ["O", 0.8411, 0.0073, 0.6035], ["O", 0.374, 0.1414, 0.6339], ["Ti", 0.7549, 0.1782, 0.6293], ["O", 0.9476, 0.3023, 0.1002], ["O", 0.5882, 0.7171, 0.0085], ["O", 0.8511, 0.468, 0.4844], ["O", 0.4928, 0.9983, 0.8632], ["O", 0.2418, 0.9682, 0.7962], ["O", 0.1461, 0.8678, 0.9736], ["O", 0.1532, 0.1424, 0.6388], ["Ti", 0.6334, 0.8135, 0.1335], ["O", 0.8852, 0.5304, 0.1912], ["O", 0.4857, 0.3676, 0.4553], ["Ti", 0.7867, 0.8693, 0.5255], ["O", 0.0116, 0.1992, 0.8599], ["O", 0.3606, 0.7774, 0.9528], ["O", 0.562, 0.5151, 0.8633], ["Zr", 0.2277, 0.6584, 0.9751], ["O", 0.9491, 0.9028, 0.829], ["O", 0.278, 0.9955, 0.4518], ["Ti", 0.8095, 0.9487, 0.9122], ["O", 0.6974, 0.8578, 0.8098]]}, "structure_after_r2scan": {"lattice_angstrom": [[11.097, 0.028, 0.121], [0.028, 10.728, -0.095], [0.121, -0.095, 11.275]], "sites_fractional": [["Ti", 0.0992, 0.862, 0.793], ["O", 0.7137, 0.3381, 0.6831], ["Ti", 0.7949, 0.3179, 0.368], ["Zr", 0.9421, 0.5756, 0.8504], ["Ti", 0.2491, 0.2253, 0.0818], ["O", 0.1086, 0.9143, 0.6328], ["O", 0.748, 0.2555, 0.2252], ["Ti", 0.2654, 0.2659, 0.5992], ["Zr", 0.2257, 0.637, 0.3824], ["O", 0.7148, 0.9199, 0.0515], ["Ti", 0.6288, 0.6799, 0.8505], ["O", 0.0973, 0.4474, 0.8201], ["N", 0.555, 0.1396, 0.0585], ["O", 0.7668, 0.0914, 0.8702], ["O", 0.7099, 0.2809, 0.9704], ["O", 0.3089, 0.1611, 0.2398], ["O", 0.6279, 0.0886, 0.6964], ["Ti", 0.0156, 0.4013, 0.2077], ["O", 0.959, 0.3077, 0.3289], ["N", 0.7581, 0.5784, 0.7803], ["O", 0.1705, 0.3566, 0.1626], ["Ti", 0.695, 0.4007, 0.8336], ["O", 0.2585, 0.2539, 0.4341], ["Ti", 0.5067, 0.7384, 0.5758], ["Ti", 0.1922, 0.0942, 0.3673], ["O", 0.6112, 0.593, 0.5428], ["Ti", 0.7012, 0.5507, 0.2143], ["O", 0.1233, 0.0007, 0.2331], ["O", 0.0884, 0.5133, 0.3562], ["O", 0.7368, 0.2007, 0.4683], ["O", 0.5209, 0.7303, 0.7399], ["O", 0.1666, 0.5914, 0.555], ["Zr", 0.396, 0.4239, 0.8632], ["O", 0.312, 0.288, 0.9481], ["Ti", 0.5986, 0.1467, 0.8967], ["O", 0.8345, 0.7132, 0.5659], ["O", 0.9538, 0.5362, 0.6627], ["Ti", 0.9212, 0.6865, 0.1088], ["Ti", 0.0268, 0.4758, 0.5098], ["O", 0.1283, 0.1318, 0.0368], ["O", 0.6533, 0.4574, 0.0964], ["O", 0.1105, 0.7814, 0.381], ["Ti", 0.8839, 0.224, 0.9676], ["Ti", 0.3983, 0.2991, 0.3279], ["O", 0.8523, 0.8793, 0.372], ["Ti", 0.7876, 0.5621, 0.6101], ["O", 0.091, 0.6906, 0.7866], ["N", 0.0371, 0.051, 0.4338], ["Ti", 0.0124, 0.8978, 0.3281], ["O", 0.9172, 0.0392, 0.0293], ["O", 0.347, 0.4828, 0.3294], ["O", 0.3629, 0.5277, 0.0205], ["O", 0.3401, 0.046, 0.0565], ["Ti", 0.4601, 0.0653, 0.1787], ["Ti", 0.0112, 0.0557, 0.5919], ["O", 0.9867, 0.8323, 0.1648], ["O", 0.7577, 0.717, 0.1884], ["N", 0.8758, 0.3837, 0.8593], ["O", 0.9199, 0.2129, 0.6382], ["O", 0.536, 0.2886, 0.8373], ["Ti", 0.5735, 0.9309, 0.7166], ["O", 0.0544, 0.6071, 0.0233], ["O", 0.4103, 0.8907, 0.6371], ["O", 0.4487, 0.3612, 0.1723], ["Ti", 0.5208, 0.526, 0.4143], ["Ti", 0.3415, 0.946, 0.9267], ["N", 0.6208, 0.862, 0.5529], ["O", 0.5265, 0.1877, 0.2827], ["O", 0.3137, 0.4044, 0.6951], ["O", 0.8566, 0.7107, 0.9636], ["O", 0.3995, 0.6635, 0.4695], ["Ti", 0.6141, 0.2839, 0.1389], ["O", 0.2932, 0.5931, 0.827], ["Ti", 0.0638, 0.9815, 0.0748], ["Ti", 0.2848, 0.0, 0.6255], ["O", 0.2717, 0.6564, 0.1911], ["Ti", 0.1876, 0.5394, 0.7152], ["N", 0.5397, 0.614, 0.258], ["Ti", 0.9973, 0.3135, 0.758], ["O", 0.5125, 0.9102, 0.2065], ["O", 0.681, 0.4549, 0.3502], ["O", 0.1038, 0.3656, 0.5999], ["Ti", 0.409, 0.539, 0.1807], ["O", 0.8439, 0.0008, 0.6026], ["O", 0.3737, 0.1452, 0.6309], ["Ti", 0.7552, 0.1772, 0.6221], ["O", 0.9465, 0.3098, 0.0863], ["O", 0.5886, 0.7129, 0.0062], ["O", 0.8583, 0.4511, 0.4885], ["O", 0.4893, 0.0006, 0.8597], ["O", 0.2442, 0.9675, 0.7952], ["O", 0.1438, 0.8666, 0.9723], ["O", 0.1536, 0.1459, 0.6427], ["Ti", 0.6285, 0.8097, 0.1301], ["O", 0.8943, 0.5339, 0.194], ["O", 0.4822, 0.3646, 0.4542], ["Ti", 0.7861, 0.8658, 0.5185], ["O", 0.0087, 0.1892, 0.8558], ["O", 0.364, 0.7919, 0.9713], ["O", 0.5589, 0.5159, 0.8599], ["Zr", 0.2362, 0.6664, 0.0059], ["O", 0.9505, 0.9093, 0.8221], ["O", 0.2787, 0.9949, 0.4531], ["Ti", 0.8109, 0.9379, 0.9174], ["O", 0.6953, 0.8565, 0.8124]]}, "run_times": ["r²SCAN and HSE06 on the channel's crystal in our DFT code (8 atoms): 40 s on 16 vCPUs (AMD EPYC).", "melt and quench of the insulator on the channel with PET-MAD, 10 runs (225 atoms): 914 to 1,251 s each on 16 vCPUs (AMD EPYC, Intel Xeon).", "r²SCAN relaxation of the stack in our DFT code, 10 runs (225 atoms): 225 to 494 s each on 16 vCPUs (AMD EPYC, Intel Xeon).", "melt, quench and vibrations of the glass with PET-MAD, on its energy's gradient, 6 runs (105 atoms): 3,955 to 4,458 s each on 4 vCPUs (AMD EPYC).", "r²SCAN relaxation of the glass in our DFT code, 6 runs (105 atoms): 300 to 602 s each on 16 vCPUs (AMD EPYC).", "levels of the glass in our DFT code, once with HSE06 and twice with dielectric-dependent PBE0, 6 runs (105 atoms): 287 to 368 s each on 16 vCPUs (AMD EPYC)."]}